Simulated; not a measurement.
{"material": "amorphous SiO₂/largely crystalline HfO₂ with an oxide layer of Mo, at 10.9×10¹⁴ cations/cm²", "family": "thinner and thicker dipole layers between amorphous silica and largely crystalline hafnia", "design": {"dopant": "Mo", "codopant": null, "share": 50, "cations": 12}, "added_cations_1e14_per_cm2": {"Mo": 10.88}, "method": "Learned potentials made this structure. NEP89 quenched the two films, and PET-MAD relaxed them, and then, with every mass set to 25 u, melted the middle of the stack at 5000 K, held it at 3200 K for 4.5 ps, cooled it to 1400 K in 9 ps and then to 100 K, and relaxed it. r²SCAN at 500 eV (PAW, Γ point, dipole correction) then relaxed it for up to 12 steps, towards 0.12 eV/Å. Atoms tagged 0 stayed where the potentials put them, and those tagged 2 moved as one body. The undoped stacks' and crystalline oxides' values were calculated beforehand in the DFT code, with the same PAW files. A threshold shift is the vacuum step of a blank, which is the same stack with a layer of HfO₂, less this stack's. The blank's layer has as many cations as this one. What HSE06 adds to the blank is taken from a blank with eight. No cell was tested for whether bonds still join the silica to the hafnia.", "check_against_measurements": "At this dose the method failed its check. With La, Al and Y, mean shifts from the blank were 0.37 V off, where predicting no shift gives 0.29, though the three came out in the measured order. From the stack with no layer, which wasn't the check's zero, they were 0.20 V off. The measured values were interpolated or scaled from other doses, and the other elements and quantities are unchecked at this one. No measured shift was compared for Mo.", "limits": "There is no silicon channel, gate metal or fixed charge, and the layer was put at the interface by hand. The potentials have no explicit long-range electrostatics. PET-MAD's energies favour large dipoles more than r²SCAN's do, so it probably exaggerates differences between layers. The slab's free faces can set its gap. The melt's height is fixed by an assumed volume for each oxide, which the added thickness mostly repeats.", "note": "This is one small glass. Its step scatters from glass to glass by 0.6 to 1.2 V, depending on the layer, so only the mean of many is a prediction. A state's shares are as the DFT code divides it among the atoms, and another division would give other shares.", "zero_of_the_shifts": "The blank only adds HfO₂ to HfO₂, which should shift nothing, yet its vacuum step lies 0.41 ± 0.05 V from that of the stack with no layer, for an unknown cause. So the zero of these shifts is unsure by about that much, and those from the blank were mostly more negative than the measured ones.", "threshold_shift_of_all_cells_V": {"mean": -0.455, "standard_error": 0.092, "cells": 126, "mean_from_the_stack_with_no_layer": -0.041}, "r2SCAN": {"vacuum_step_hafnia_less_silica_eV": -0.716, "slab_gap_eV": 1.62, "highest_filled_state_shares": {"O": 0.93, "Si": 0.0, "Hf": 0.05, "Mo": 0.02}, "lowest_empty_state_shares": {"O": 0.39, "Si": 0.0, "Hf": 0.01, "Mo": 0.6}, "threshold_shift_V": -1.158, "largest_force_left_eV_per_angstrom": 0.542, "dopants": {"Mo": {"effective_coordination_number": 4.14, "oxygen_bond_angstrom": 1.802, "share_of_its_oxygens_on_Si": 0.21, "share_of_its_oxygens_on_Hf": 0.4}}, "Si_O_Si_bridges": 43, "oxygens_on_one_Si": 10, "O_O_bonds": 0}, "structure_from_the_learned_potentials": {"cell_angstrom": [10.5, 10.5, 33.0], "elements": "O O O O Si O O Si O Si O Si O O O O O Si Si O O Si Si Si O Si O O O Si O O O Si Si O O O Si O Si O O Si O Si O O Si O O O O O Si O O O O O O Si O Si Si O O O Si O O Si O O Hf O O O O O Hf O Hf Hf O O O Hf Hf O Hf Hf O O Hf Hf O O O O O O O O O Hf O O Hf Hf O O O O O O O Hf O O O Hf Hf Hf O Hf Hf O O O Hf O O O Hf O O O Hf O Hf O Hf O O O Mo O O O O O O O Mo O Mo O Mo Mo O Mo O O O O Mo O O O O Mo O O O O O Mo O O O Mo Mo O O O O O O Mo O O", "tags": "111010101100111010101010011111110101000001110000000000011001110011110001112212122212112122222111111122121221212212112121112111222212211221112122111111111111111111111111111111111111111111111111", "positions_angstrom": [[1.976, 4.435, 11.268], [7.93, 8.339, 9.767], [7.699, 2.023, 14.421], [5.884, 2.443, 5.611], [2.945, 9.931, 13.035], [0.564, 1.267, 5.526], [0.024, 1.406, 14.818], [8.22, 1.629, 8.411], [8.692, 5.903, 9.35], [3.282, 3.854, 10.498], [4.979, 0.571, 7.377], [3.121, 4.092, 7.794], [9.115, 10.494, 10.786], [0.573, 8.712, 10.058], [1.148, 6.917, 11.948], [8.508, 2.124, 5.372], [9.466, 8.41, 12.072], [9.2, 8.319, 5.989], [1.521, 7.824, 9.086], [8.0, 7.351, 5.383], [5.584, 0.642, 10.12], [5.835, 0.018, 8.63], [8.33, 9.121, 11.128], [1.862, 1.843, 8.889], [3.276, 1.653, 5.743], [4.467, 7.748, 9.166], [8.605, 2.234, 9.842], [3.399, 4.832, 9.19], [9.967, 4.999, 11.308], [0.932, 5.638, 10.971], [9.817, 4.004, 14.386], [1.103, 6.266, 9.446], [7.012, 6.582, 7.66], [8.467, 5.357, 10.852], [3.934, 6.487, 6.281], [3.006, 8.15, 9.706], [9.583, 1.3, 7.608], [5.411, 6.386, 5.587], [4.66, 1.943, 6.561], [0.157, 7.94, 5.339], [6.974, 6.236, 6.058], [3.202, 9.132, 14.441], [1.522, 9.464, 12.417], [9.746, 1.462, 10.7], [1.915, 0.639, 7.797], [9.534, 1.0, 6.005], [1.792, 3.168, 7.926], [2.84, 7.321, 5.422], [8.152, 7.243, 8.62], [7.395, 0.229, 8.223], [2.162, 9.77, 5.536], [4.149, 7.168, 7.723], [7.429, 4.682, 5.74], [3.195, 5.057, 6.506], [1.643, 8.293, 5.919], [9.858, 2.138, 12.153], [4.649, 4.115, 11.315], [9.048, 9.944, 5.738], [7.467, 2.858, 7.653], [7.573, 6.494, 11.673], [3.038, 2.309, 9.974], [5.64, 10.498, 11.626], [4.41, 3.12, 7.65], [1.981, 0.748, 6.152], [6.287, 1.269, 14.231], [0.642, 1.532, 9.904], [5.462, 8.969, 8.86], [2.829, 1.031, 13.351], [7.337, 3.072, 6.045], [9.196, 7.953, 7.592], [1.437, 8.235, 7.516], [0.552, 8.405, 11.674], [3.867, 3.561, 24.021], [0.337, 8.746, 24.113], [2.19, 0.621, 27.233], [0.438, 7.019, 27.657], [7.548, 9.498, 17.363], [2.194, 9.868, 25.648], [7.407, 0.856, 23.914], [5.691, 9.875, 25.645], [9.189, 0.622, 27.231], [5.691, 7.348, 25.846], [9.15, 10.046, 23.548], [5.69, 0.625, 27.229], [2.628, 0.232, 18.737], [3.058, 4.591, 18.904], [5.69, 2.098, 25.839], [4.161, 2.34, 22.325], [7.441, 8.462, 26.129], [7.441, 4.579, 27.602], [5.69, 5.874, 27.234], [0.442, 3.207, 26.131], [3.942, 4.578, 27.605], [0.514, 3.453, 23.669], [3.742, 7.659, 22.044], [4.61, 6.732, 18.425], [7.413, 8.726, 23.875], [3.748, 6.152, 23.643], [8.941, 3.395, 21.994], [8.3, 7.679, 19.722], [0.44, 4.577, 27.602], [9.191, 7.343, 25.836], [5.913, 3.629, 22.4], [7.444, 7.022, 27.656], [0.524, 0.76, 20.391], [7.441, 3.211, 26.128], [2.19, 7.34, 25.843], [9.34, 8.699, 22.075], [3.939, 8.46, 26.133], [9.287, 4.823, 23.486], [7.441, 9.829, 27.604], [0.439, 9.827, 27.599], [5.666, 7.059, 22.479], [2.19, 2.09, 25.841], [1.963, 8.82, 22.136], [3.925, 8.787, 24.033], [3.938, 7.02, 27.661], [5.602, 5.255, 23.593], [9.192, 2.093, 25.841], [5.816, 8.216, 18.741], [6.007, 1.244, 21.957], [0.256, 2.073, 22.02], [3.94, 3.211, 26.13], [2.222, 4.865, 23.532], [3.092, 4.12, 21.703], [2.315, 10.304, 23.501], [2.19, 5.871, 27.234], [5.69, 4.626, 25.647], [3.94, 1.77, 27.657], [3.942, 9.828, 27.606], [0.42, 7.499, 22.555], [7.439, 1.772, 27.654], [9.188, 9.871, 25.646], [4.465, 9.475, 21.732], [5.59, 9.922, 23.328], [9.191, 4.62, 25.645], [0.44, 1.768, 27.66], [3.756, 6.798, 20.176], [7.683, 7.356, 22.103], [6.91, 9.201, 21.289], [9.19, 5.873, 27.228], [4.154, 0.838, 23.746], [0.441, 8.456, 26.128], [2.193, 4.619, 25.65], [5.991, 0.37, 19.266], [1.172, 7.228, 15.078], [2.285, 8.215, 15.846], [5.913, 5.188, 18.323], [6.978, 5.649, 20.9], [0.265, 8.658, 19.185], [9.658, 7.171, 17.197], [8.868, 1.024, 22.008], [5.42, 5.94, 13.118], [7.185, 3.04, 19.847], [2.063, 4.892, 20.263], [1.378, 9.309, 16.814], [9.479, 2.413, 13.965], [6.89, 9.463, 11.796], [4.328, 1.072, 18.765], [7.257, 4.706, 19.46], [7.546, 5.919, 23.684], [6.08, 9.286, 16.424], [10.491, 0.899, 17.727], [0.899, 3.572, 20.519], [5.178, 6.753, 10.275], [2.261, 1.543, 22.271], [5.876, 5.584, 11.556], [4.662, 10.097, 17.114], [0.477, 6.0, 23.952], [7.255, 4.258, 11.076], [8.875, 5.196, 18.865], [9.808, 7.04, 18.847], [3.235, 7.19, 17.025], [6.373, 10.251, 14.837], [1.87, 6.202, 21.824], [0.812, 6.072, 19.386], [2.743, 3.769, 14.426], [7.46, 2.19, 22.612], [7.698, 3.336, 24.065], [9.413, 6.185, 21.936], [4.598, 2.322, 17.694], [7.193, 9.471, 19.532], [3.23, 2.193, 14.772], [0.365, 0.679, 23.544], [8.661, 10.315, 19.497], [5.102, 2.092, 14.964], [4.089, 1.973, 20.253], [5.76, 7.633, 16.1], [5.922, 1.206, 12.658], [0.781, 10.452, 18.847], [4.231, 9.765, 12.034], [2.461, 1.697, 16.183]]}, "structure_after_r2SCAN": {"cell_angstrom": [10.5, 10.5, 33.0], "elements": "O O O O Si O O Si O Si O Si O O O O O Si Si O O Si Si Si O Si O O O Si O O O Si Si O O O Si O Si O O Si O Si O O Si O O O O O Si O O O O O O Si O Si Si O O O Si O O Si O O Hf O O O O O Hf O Hf Hf O O O Hf Hf O Hf Hf O O Hf Hf O O O O O O O O O Hf O O Hf Hf O O O O O O O Hf O O O Hf Hf Hf O Hf Hf O O O Hf O O O Hf O O O Hf O Hf O Hf O O O Mo O O O O O O O Mo O Mo O Mo Mo O Mo O O O O Mo O O O O Mo O O O O O Mo O O O Mo Mo O O O O O O Mo O O", "tags": "111010101100111010101010011111110101000001110000000000011001110011110001112212122212112122222111111122121221212212112121112111222212211221112122111111111111111111111111111111111111111111111111", "positions_angstrom": [[1.957, 4.487, 11.251], [7.935, 8.339, 9.775], [7.754, 2.254, 14.367], [5.884, 2.443, 5.611], [2.899, 10.269, 12.997], [0.564, 1.267, 5.526], [-0.124, 0.885, 14.676], [8.22, 1.629, 8.411], [8.692, 5.913, 9.364], [3.264, 3.884, 10.496], [4.979, 0.571, 7.377], [3.121, 4.092, 7.794], [9.095, 10.514, 10.738], [0.6, 8.786, 10.067], [1.176, 7.007, 11.964], [8.508, 2.124, 5.372], [9.488, 8.48, 12.076], [9.2, 8.319, 5.989], [1.524, 7.871, 9.097], [8.0, 7.351, 5.383], [5.575, 0.666, 10.101], [5.835, 0.018, 8.63], [8.326, 9.145, 11.126], [1.862, 1.843, 8.889], [3.276, 1.653, 5.743], [4.469, 7.756, 9.162], [8.618, 2.262, 9.83], [3.389, 4.847, 9.18], [9.959, 5.095, 11.374], [0.929, 5.712, 11.004], [10.338, 3.624, 14.595], [1.087, 6.325, 9.473], [7.012, 6.582, 7.66], [8.458, 5.398, 10.88], [3.934, 6.487, 6.281], [3.017, 8.191, 9.697], [9.583, 1.3, 7.608], [5.411, 6.386, 5.587], [4.66, 1.943, 6.561], [0.157, 7.94, 5.339], [6.974, 6.236, 6.058], [3.118, 9.8, 14.551], [1.539, 9.6, 12.408], [9.746, 1.472, 10.685], [1.915, 0.639, 7.797], [9.534, 1.0, 6.005], [1.792, 3.168, 7.926], [2.84, 7.321, 5.422], [8.152, 7.243, 8.62], [7.395, 0.229, 8.223], [2.162, 9.77, 5.536], [4.149, 7.168, 7.723], [7.429, 4.682, 5.74], [3.195, 5.057, 6.506], [1.643, 8.293, 5.919], [9.879, 2.126, 12.15], [4.632, 4.135, 11.314], [9.048, 9.944, 5.738], [7.467, 2.858, 7.653], [7.553, 6.528, 11.682], [3.027, 2.335, 9.976], [5.663, 10.591, 11.628], [4.41, 3.12, 7.65], [1.981, 0.748, 6.152], [6.313, 1.556, 14.147], [0.644, 1.53, 9.898], [5.476, 8.967, 8.855], [2.758, 1.406, 13.053], [7.337, 3.072, 6.045], [9.196, 7.953, 7.592], [1.437, 8.235, 7.516], [0.582, 8.501, 11.689], [3.966, 4.938, 23.97], [0.5, 10.185, 24.04], [2.295, 2.027, 27.172], [0.543, 8.426, 27.596], [7.541, 10.414, 17.345], [2.299, 11.274, 25.588], [7.479, 2.215, 23.788], [5.796, 11.281, 25.584], [9.294, 2.028, 27.17], [5.796, 8.754, 25.785], [9.231, 11.472, 23.488], [5.795, 2.031, 27.169], [2.613, 1.252, 18.847], [3.307, 5.888, 18.846], [5.795, 3.504, 25.779], [4.24, 3.676, 22.282], [7.546, 9.868, 26.068], [7.546, 5.985, 27.541], [5.795, 7.28, 27.173], [0.547, 4.613, 26.07], [4.047, 5.985, 27.545], [0.654, 4.859, 23.631], [3.864, 9.023, 21.992], [4.703, 7.638, 18.431], [7.49, 10.106, 23.818], [3.858, 7.543, 23.609], [9.137, 4.828, 21.951], [8.308, 8.86, 19.78], [0.545, 5.983, 27.542], [9.296, 8.749, 25.776], [5.974, 4.988, 22.349], [7.548, 8.428, 27.595], [0.526, 2.107, 20.312], [7.546, 4.618, 26.068], [2.295, 8.746, 25.782], [9.428, 10.093, 22.061], [4.044, 9.866, 26.072], [9.422, 6.234, 23.436], [7.546, 11.236, 27.543], [0.544, 11.233, 27.539], [5.777, 8.355, 22.352], [2.296, 3.496, 25.781], [2.091, 10.199, 22.052], [4.025, 10.164, 23.959], [4.043, 8.426, 27.6], [5.694, 6.617, 23.533], [9.297, 3.499, 25.781], [5.841, 9.285, 18.78], [6.034, 2.588, 21.942], [0.355, 3.476, 21.968], [4.045, 4.617, 26.07], [2.329, 6.257, 23.493], [3.297, 5.513, 21.668], [2.365, 11.671, 23.455], [2.295, 7.277, 27.174], [5.795, 6.032, 25.586], [4.045, 3.176, 27.596], [4.047, 11.235, 27.545], [0.541, 8.911, 22.49], [7.544, 3.178, 27.594], [9.293, 11.277, 25.585], [4.62, 10.812, 21.652], [5.686, 11.346, 23.291], [9.296, 6.026, 25.584], [0.545, 3.175, 27.6], [3.829, 7.986, 20.176], [7.788, 8.731, 22.083], [7.008, 10.529, 21.209], [9.295, 7.279, 27.168], [4.193, 2.205, 23.712], [0.546, 9.863, 26.067], [2.298, 6.025, 25.589], [6.034, 1.518, 19.107], [1.021, 8.069, 15.354], [2.159, 9.089, 16.043], [6.125, 6.125, 18.542], [7.169, 6.872, 20.974], [0.278, 9.803, 19.434], [9.668, 8.389, 17.347], [8.975, 2.436, 21.929], [5.406, 5.968, 13.124], [7.402, 4.09, 20.299], [2.297, 6.25, 20.226], [1.334, 10.242, 17.027], [9.601, 2.23, 13.994], [6.881, 9.512, 11.786], [4.276, 2.115, 18.784], [7.454, 5.752, 19.702], [7.656, 7.287, 23.635], [5.998, 9.94, 16.61], [10.568, 1.972, 17.649], [1.135, 4.926, 20.505], [5.159, 6.763, 10.277], [2.345, 2.888, 22.182], [5.856, 5.599, 11.566], [4.625, 10.918, 17.12], [0.59, 7.428, 23.913], [7.262, 4.289, 11.095], [9.02, 6.308, 19.026], [9.859, 8.186, 18.98], [3.176, 8.122, 17.183], [6.296, 10.598, 14.88], [1.949, 7.538, 21.78], [0.968, 7.308, 19.318], [2.9, 4.197, 13.932], [7.545, 3.595, 22.48], [7.794, 4.691, 23.957], [9.548, 7.585, 21.867], [4.348, 3.192, 17.512], [7.248, 10.645, 19.442], [3.258, 2.629, 14.417], [0.44, 2.102, 23.494], [8.748, 11.46, 19.328], [5.118, 2.466, 14.738], [4.145, 3.192, 20.158], [5.67, 8.219, 16.482], [6.031, 1.348, 12.572], [0.728, 11.588, 18.898], [4.236, 9.947, 12.107], [2.367, 2.325, 15.808]]}, "run_times": ["melt and quench of 2 cells with the learned potential PET-MAD, 64 runs (192 atoms): 2,609 to 7,186 s each on 4 vCPUs (AMD EPYC, Intel Xeon).", "r²SCAN relaxation, 127 runs (192 atoms): 134 to 1,825 s each on 16 vCPUs (AMD EPYC, Intel Xeon).", "HSE06 single point, 4 runs (192 atoms): 673 to 874 s each on 16 vCPUs (AMD EPYC)."]}